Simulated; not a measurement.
{"formula": "Y4TiO4Se4", "space_group": "C2/m", "property": "point defect", "of": {"defect": "O vacancy", "site": ["O", "4i", 0.3173, 0, 0.59]}, "method": {"name": "r²SCAN supercell at one k-point, searched from several starting structures in PBEsol, corrected for its size, and set against HSE06's band edges", "program": "VASP 6.6.1, with our DFT code for the band edges and the permittivity, and pydefect 0.10.1 for the correction", "known_error": "Seven anion vacancies' levels were 0.6 eV from measured ones on average; formation energies were 0.5 eV off for Schottky and Frenkel pairs, nearly all in halides, and a like calculation of neutral oxygen vacancies was 0.8 eV off."}, "notes": ["Charges from +2 to 0 were calculated, in a supercell of 52 atoms whose images lie 9.6 Å apart. There, at one mean-value k-point, away from Γ, VASP relaxed six defect structures with PBEsol, and then, with r²SCAN, the best at each charge that the defect held. A relaxation stops, often at its first step in the second functional, once it is predicted to gain under 4 meV more in the first or 8 meV in the second, and that gain is counted. One that runs out of steps may have up to 50 meV left. The size correction (after Kumagai and Oba) uses a static permittivity taken as 15 to over 200 by axis. In our DFT code's perturbation theory with r²SCAN a polar vibration is imaginary, at 120i cm⁻¹, so the crystal has no static permittivity of its own, and that vibration is taken as real and very soft. Of two sites it is on the one that is lowest at a charge of +2, by 0.41 eV in PBEsol. Its other charges were started only there, and on another site its levels may differ."], "caution": "Some of these results are doubtful; see the notes after them.", "values": {"host_band_gap_eV": 1.19, "stable_charges": [2, 1, 0], "further_charges_may_be_stable": true, "transition_levels": [{"charges": "+2/+1", "above_valence_band_eV": 1.18, "below_conduction_band_eV": 0.01, "kind": "shallow donor"}, {"charges": "+1/0", "above_valence_band_eV": 1.19, "below_conduction_band_eV": 0.0, "kind": "shallow donor"}], "formation_energy_with_fermi_level_at_valence_band_top_eV": {"+2": -1.49, "+1": -0.31, "0": 0.88}, "formation_energy_with_fermi_level_in_mid_gap_eV": -0.3, "growth_for_these_energies": {"favours_the_defect": "most", "chemical_potentials_from_elements_at_0_K_eV": {"O": -4.37}, "in_equilibrium_with": ["solid Y₂Se₃ from the Materials Project", "solid Y₂O₂Se from the Materials Project", "solid Ti₃Se₄ from the Materials Project"]}, "opposite_growth": {"chemical_potentials_from_elements_at_0_K_eV": {"O": -2.98}, "in_equilibrium_with": ["elemental Se", "solid Y₂O₂Se from the Materials Project", "solid Y₂Ti₂O₅Se₂ from Alexandria"], "adds_to_formation_energy_eV": 1.39}}, "structure": {"cell": {"a": 15.686, "b": 3.719, "c": 9.623, "beta": 117.78}, "sites": [["Y", "4i", 0.2227, 0, 0.3284], ["Y", "4i", 0.4745, 0, 0.6688], ["Ti", "2a", 0, 0, 0], ["O", "4i", 0.0519, 0, 0.2223], ["O", "4i", 0.3173, 0, 0.59], ["Se", "4i", 0.1162, 0, 0.6332], ["Se", "4i", 0.3774, 0, 0.9837]], "relaxed_in": "r²SCAN", "starting_structure": "a guess, made by putting other elements into another crystal's structure, and relaxing or resizing it with learned potentials"}, "ground_state": {"method": "r²SCAN", "program": "our DFT code", "energy_above_hull_meV_per_atom": 0, "magnetic_order": "none"}, "notes_on_the_results": {"notes": ["By its imaginary polar vibration the perfect crystal would distort at 0 K, and these numbers are for the undistorted form.", "Aligned by the mean electrostatic potential, HSE06's valence-band top lies 0.26 eV below r²SCAN's, and its conduction-band bottom 0.31 eV above r²SCAN's, whose gap is 0.63 eV with the supercell's settings. Unless it is said below, a deep level stays put while those edges move, so its depth changes by that edge's shift.", "The level (+2/+1) is shallow: no deeper state of its electron was found by a search that began in PBEsol, and a hydrogen-like model with a calculated band mass of 0.51 free-electron masses binds it by roughly 0.013 eV. The level (+1/0) is shallow: no deeper state of its electron was found by a search that began in PBEsol, and a hydrogen-like model with a calculated band mass of 0.51 free-electron masses binds it by under 0.01 eV.", "At a charge of +2, its 4 nearest Y (at first 2.22 to 2.25 Å away) move about 0.25 Å outwards.", "No run was made at a negative charge, since the search stops where PBEsol shows no level of the defect's own for more electrons, so such a state isn't ruled out.", "O₂ is taken as no richer than at 1000 K and 1 bar, and all else is at 0 K. With the Fermi level less than 0.74 eV above the valence-band top its energy is below zero, so it would form until it had pushed the Fermi level back.", "The remaining notes are on the crystal's structure and ground state.", "At its size, the gap in r²SCAN is typically 20 to 40% too narrow, by our tests, and can be under half the real one."]}, "run_times": {"this_property": ["Our DFT code, r²SCAN single point (13 atoms, 48 k-points): 14 s on 4 vCPUs (AMD EPYC).", "Our DFT code, HSE06 single point with band energies (13 atoms, 81 k-points, bands at 5 k-points): 4.1 min on 16 vCPUs (AMD EPYC).", "Our DFT code, r²SCAN single point with band energies (13 atoms, 81 k-points, bands at 4 k-points): 12 s on 4 vCPUs (AMD EPYC).", "Our DFT code, r²SCAN DFPT Γ-point phonons, permittivity and Born charges with their ground state (13 atoms, 160 k-points, 810-point k-mesh for the density and further k-points of its own for the field's response): 7.6 min on 16 vCPUs (AMD EPYC).", "pydefect, finite-size charge corrections, 5 runs: 2 to 3 s each on 4 vCPUs (AMD EPYC), summing to 12 s.", "Its runs, timed or not, include those on the perfect crystal, and any on an element, but not those behind its hull of competing phases."]}}